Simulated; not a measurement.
{"series": "GaN with n Zn on cation sites and n Ti on cation sites, in a cell of 48 formula units, stress-free", "what_changes": "the number n", "about": "These values are gathered from the members' own records, and the series may have further members that aren't given here. A pair of members is compared in the methods that have both. The methods disagree on it if two put it in opposite orders, each by more than any stated margin, and it's otherwise too close to tell if one is within that margin. Signs are counted likewise. A percentage is null where the mean size is within the margin. Agreement between methods doesn't show that they're right.", "quantities": [{"quantity": "the rock salt phase's energy over the wurtzite phase's, in meV per formula unit", "methods_and_checks": ["DFT, from structures that the learned potential PET-MAD proposed. Each semilocal functional has its own relaxations, and any other method is a single point on those of r²SCAN+rVV10. Rock salt's cations are always quasi-random. The nearest checks against measurements follow, for r²SCAN+rVV10. The dopant's share past which rock salt is lower than wurtzite, against where it first appears in films: 33% off on 4 values (mark 25%). This missed our marks. It's 49% against 35 to 40% in AlScN, 37% against 58% in ZnMgO, and 19% against 30% in AlCrN."], "members": [{"member": "n = 0 (Ga48N48)", "r²SCAN+rVV10": 891.3, "r²SCAN": 947.1, "PBEsol": 860.5, "LDA": 880.6, "HSE06": 955.1, "RPA@r²SCAN": 882.7}, {"member": "n = 2 (Ga44Zn2Ti2N48)", "r²SCAN+rVV10": 812.4, "r²SCAN": 868.0, "PBEsol": 783.4, "LDA": 799.5, "HSE06": 876.6}, {"member": "n = 4 (Ga40Zn4Ti4N48)", "r²SCAN+rVV10": 715.4, "r²SCAN": 771.1, "PBEsol": 689.1, "LDA": 700.7, "HSE06": 779.4}, {"member": "n = 6 (Ga36Zn6Ti6N48)", "r²SCAN+rVV10": 633.8, "r²SCAN": 689.4, "PBEsol": 610.0, "LDA": 617.3, "HSE06": 697.4}, {"member": "n = 8 (Ga32Zn8Ti8N48)", "r²SCAN+rVV10": 574.1, "r²SCAN": 629.6, "PBEsol": 551.9, "LDA": 555.9, "HSE06": 636.9}, {"member": "n = 12 (Ga24Zn12Ti12N48)", "r²SCAN+rVV10": 445.7, "r²SCAN": 501.1, "PBEsol": 429.5, "LDA": 426.5, "HSE06": 505.6}], "agreement": {"margin": 2.0, "all methods": {"on_each_member's_sign": {"agree": 6, "disagree": 0}, "on_each_pair's_order": {"agree": 15, "disagree": 0}}, "r²SCAN against r²SCAN+rVV10": {"on_each_member's_sign": {"agree": 6, "disagree": 0}, "on_each_pair's_order": {"agree": 15, "disagree": 0}, "mean_difference": 55.6, "mean_absolute_difference_as_percent_of_the_mean_size": 8.2, "mean_absolute_difference_in_changes_between_members_as_percent_of_their_mean_size": 0.1}, "PBEsol against r²SCAN+rVV10": {"on_each_member's_sign": {"agree": 6, "disagree": 0}, "on_each_pair's_order": {"agree": 15, "disagree": 0}, "mean_difference": -24.7, "mean_absolute_difference_as_percent_of_the_mean_size": 3.6, "mean_absolute_difference_in_changes_between_members_as_percent_of_their_mean_size": 3.2}, "LDA against r²SCAN+rVV10": {"on_each_member's_sign": {"agree": 6, "disagree": 0}, "on_each_pair's_order": {"agree": 15, "disagree": 0}, "mean_difference": -15.4, "mean_absolute_difference_as_percent_of_the_mean_size": 2.3, "mean_absolute_difference_in_changes_between_members_as_percent_of_their_mean_size": 2.0}, "HSE06 against r²SCAN+rVV10": {"on_each_member's_sign": {"agree": 6, "disagree": 0}, "on_each_pair's_order": {"agree": 15, "disagree": 0}, "mean_difference": 63.1, "mean_absolute_difference_as_percent_of_the_mean_size": 9.3, "mean_absolute_difference_in_changes_between_members_as_percent_of_their_mean_size": 0.8}}}, {"quantity": "the wurtzite phase's gap, in eV", "methods_and_checks": ["DFT, from structures that the learned potential PET-MAD proposed. Each semilocal functional has its own relaxations, and any other method is a single point on those of r²SCAN+rVV10. The gap counts a defect's level. The nearest checks against measurements follow. The HSE06 gap, against AlScN, AlBN, AlYN and ZnMgO films: 12% off on 13 values (mark 10%); the changes are 39% off; 7 of 8 go the right way. This missed our marks."], "members": [{"member": "n = 0 (Ga48N48)", "r²SCAN+rVV10": 2.37, "r²SCAN": 2.36, "PBEsol": 1.89, "LDA": 2.13, "HSE06": 3.26, "G₀W₀@r²SCAN": 3.6}, {"member": "n = 2 (Ga44Zn2Ti2N48)", "r²SCAN+rVV10": 2.3, "r²SCAN": 2.3, "PBEsol": 1.84, "LDA": 2.06, "HSE06": 3.22}, {"member": "n = 4 (Ga40Zn4Ti4N48)", "r²SCAN+rVV10": 1.88, "r²SCAN": 1.9, "PBEsol": 1.61, "LDA": 1.56, "HSE06": 2.79}, {"member": "n = 6 (Ga36Zn6Ti6N48)", "r²SCAN+rVV10": 1.49, "r²SCAN": 1.51, "PBEsol": 1.24, "LDA": 1.18, "HSE06": 2.39}, {"member": "n = 8 (Ga32Zn8Ti8N48)", "r²SCAN+rVV10": 1.57, "r²SCAN": 1.59, "PBEsol": 1.33, "LDA": 1.27, "HSE06": 2.47}, {"member": "n = 12 (Ga24Zn12Ti12N48)", "r²SCAN+rVV10": 1.42, "r²SCAN": 1.44, "PBEsol": 1.2, "LDA": 1.15, "HSE06": 2.31}], "agreement": {"margin": 0.03, "all methods": {"on_each_member's_sign": {"agree": 6, "disagree": 0}, "on_each_pair's_order": {"agree": 14, "disagree": 0, "too_close_to_tell": 1}}, "r²SCAN against r²SCAN+rVV10": {"on_each_member's_sign": {"agree": 6, "disagree": 0}, "on_each_pair's_order": {"agree": 15, "disagree": 0}, "mean_difference": 0.0117, "mean_absolute_difference_as_percent_of_the_mean_size": 0.8, "mean_absolute_difference_in_changes_between_members_as_percent_of_their_mean_size": 2.8}, "PBEsol against r²SCAN+rVV10": {"on_each_member's_sign": {"agree": 6, "disagree": 0}, "on_each_pair's_order": {"agree": 15, "disagree": 0}, "mean_difference": -0.32, "mean_absolute_difference_as_percent_of_the_mean_size": 17.4, "mean_absolute_difference_in_changes_between_members_as_percent_of_their_mean_size": 26.4}, "LDA against r²SCAN+rVV10": {"on_each_member's_sign": {"agree": 6, "disagree": 0}, "on_each_pair's_order": {"agree": 14, "disagree": 0, "too_close_to_tell": 1}, "mean_difference": -0.28, "mean_absolute_difference_as_percent_of_the_mean_size": 15.2, "mean_absolute_difference_in_changes_between_members_as_percent_of_their_mean_size": 8.5}, "HSE06 against r²SCAN+rVV10": {"on_each_member's_sign": {"agree": 6, "disagree": 0}, "on_each_pair's_order": {"agree": 15, "disagree": 0}, "mean_difference": 0.902, "mean_absolute_difference_as_percent_of_the_mean_size": 49.0, "mean_absolute_difference_in_changes_between_members_as_percent_of_their_mean_size": 2.8}}}, {"quantity": "the barrier to uniform reversal by the layered hexagonal structure, in meV per formula unit", "methods_and_checks": ["DFT, from structures that the learned potential PET-MAD proposed. Each semilocal functional has its own relaxations, and any other method is a single point on those of r²SCAN+rVV10. A barrier is its top over the starting state, so it leaves out the larger climb from any lower structure on the way. Barriers have no measured values. The nearest checks against measurements follow, for r²SCAN+rVV10. The steepest slope of a uniform reversal's energy against its polarisation, in stress-free cells, against alloy films' coercive fields: 4.0 times as large on 9 values (mark 50%). This missed our marks. In clamped AlScN it's 6 times. Films switch by nuclei and moving walls. That slope's relative changes, against those of coercive fields: the changes are 39% off; 12 of 14 go the right way. This met our marks."], "members": [{"member": "n = 0 (Ga48N48)", "r²SCAN+rVV10": 490.2, "r²SCAN": 495.4, "PBEsol": 468.1, "LDA": 487.0, "HSE06": 489.7, "RPA@r²SCAN": 488.3}, {"member": "n = 2 (Ga44Zn2Ti2N48)", "r²SCAN+rVV10": 436.1, "r²SCAN": 442.3, "PBEsol": 414.3, "LDA": 430.1, "HSE06": 437.9}, {"member": "n = 4 (Ga40Zn4Ti4N48)", "r²SCAN+rVV10": 373.6, "r²SCAN": 380.9, "PBEsol": 353.1, "LDA": 365.6, "HSE06": 377.2}, {"member": "n = 6 (Ga36Zn6Ti6N48)", "r²SCAN+rVV10": 330.7, "r²SCAN": 338.9, "PBEsol": 311.5, "LDA": 321.2, "HSE06": 335.9}, {"member": "n = 8 (Ga32Zn8Ti8N48)", "r²SCAN+rVV10": 305.4, "r²SCAN": 314.6, "PBEsol": 286.9, "LDA": 294.1, "HSE06": 312.6}, {"member": "n = 12 (Ga24Zn12Ti12N48)", "r²SCAN+rVV10": 227.5, "r²SCAN": 238.5, "PBEsol": 211.7, "LDA": 213.5, "HSE06": 236.7}], "agreement": {"margin": 2.0, "all methods": {"on_each_member's_sign": {"agree": 6, "disagree": 0}, "on_each_pair's_order": {"agree": 15, "disagree": 0}}, "r²SCAN against r²SCAN+rVV10": {"on_each_member's_sign": {"agree": 6, "disagree": 0}, "on_each_pair's_order": {"agree": 15, "disagree": 0}, "mean_difference": 7.85, "mean_absolute_difference_as_percent_of_the_mean_size": 2.2, "mean_absolute_difference_in_changes_between_members_as_percent_of_their_mean_size": 2.2}, "PBEsol against r²SCAN+rVV10": {"on_each_member's_sign": {"agree": 6, "disagree": 0}, "on_each_pair's_order": {"agree": 15, "disagree": 0}, "mean_difference": -19.6, "mean_absolute_difference_as_percent_of_the_mean_size": 5.4, "mean_absolute_difference_in_changes_between_members_as_percent_of_their_mean_size": 2.4}, "LDA against r²SCAN+rVV10": {"on_each_member's_sign": {"agree": 6, "disagree": 0}, "on_each_pair's_order": {"agree": 15, "disagree": 0}, "mean_difference": -8.67, "mean_absolute_difference_as_percent_of_the_mean_size": 2.4, "mean_absolute_difference_in_changes_between_members_as_percent_of_their_mean_size": 4.1}, "HSE06 against r²SCAN+rVV10": {"on_each_member's_sign": {"agree": 6, "disagree": 0}, "on_each_pair's_order": {"agree": 15, "disagree": 0}, "mean_difference": 4.42, "mean_absolute_difference_as_percent_of_the_mean_size": 1.3, "mean_absolute_difference_in_changes_between_members_as_percent_of_their_mean_size": 3.8}}}, {"quantity": "the barrier on the lowest free path found, in meV per formula unit", "methods_and_checks": ["DFT, from structures that the learned potential PET-MAD proposed. Each semilocal functional has its own relaxations, and any other method is a single point on those of r²SCAN+rVV10. A barrier is its top over the starting state, so it leaves out the larger climb from any lower structure on the way. On a free path the rows of atoms needn't reverse in step, so its barrier depends on the cell's size. The main method is r²SCAN+rVV10. The other methods have only the saddle that is highest in the main one. Barriers have no measured values. The nearest checks against measurements follow, for r²SCAN+rVV10. The steepest slope of a uniform reversal's energy against its polarisation, in stress-free cells, against alloy films' coercive fields: 4.0 times as large on 9 values (mark 50%). This missed our marks. In clamped AlScN it's 6 times. Films switch by nuclei and moving walls. That slope's relative changes, against those of coercive fields: the changes are 39% off; 12 of 14 go the right way. This met our marks."], "members": [{"member": "n = 0 (Ga48N48)", "r²SCAN+rVV10": 126.2, "r²SCAN": 120.0, "PBEsol": 118.5, "LDA": 126.6, "HSE06": 116.4}, {"member": "n = 2 (Ga44Zn2Ti2N48)", "r²SCAN+rVV10": 118.2, "r²SCAN": 112.2, "PBEsol": 110.7, "LDA": 118.0, "HSE06": 108.6}, {"member": "n = 4 (Ga40Zn4Ti4N48)", "r²SCAN+rVV10": 104.5, "r²SCAN": 98.9, "PBEsol": 97.5, "LDA": 104.2, "HSE06": 95.1}, {"member": "n = 6 (Ga36Zn6Ti6N48)", "r²SCAN+rVV10": 97.5, "r²SCAN": 92.1, "PBEsol": 91.1, "LDA": 97.3, "HSE06": 88.5}, {"member": "n = 8 (Ga32Zn8Ti8N48)", "r²SCAN+rVV10": 105.3, "r²SCAN": 99.6, "PBEsol": 97.7, "LDA": 104.4, "HSE06": 96.2}, {"member": "n = 12 (Ga24Zn12Ti12N48)", "r²SCAN+rVV10": 91.3, "r²SCAN": 86.1, "PBEsol": 84.7, "LDA": 90.5, "HSE06": 82.8}], "agreement": {"margin": 2.0, "all methods": {"on_each_member's_sign": {"agree": 6, "disagree": 0}, "on_each_pair's_order": {"agree": 14, "disagree": 0, "too_close_to_tell": 1}}, "r²SCAN against r²SCAN+rVV10": {"on_each_member's_sign": {"agree": 6, "disagree": 0}, "on_each_pair's_order": {"agree": 14, "disagree": 0, "too_close_to_tell": 1}, "mean_difference": -5.68, "mean_absolute_difference_as_percent_of_the_mean_size": 5.3, "mean_absolute_difference_in_changes_between_members_as_percent_of_their_mean_size": 2.9}, "PBEsol against r²SCAN+rVV10": {"on_each_member's_sign": {"agree": 6, "disagree": 0}, "on_each_pair's_order": {"agree": 14, "disagree": 0, "too_close_to_tell": 1}, "mean_difference": -7.13, "mean_absolute_difference_as_percent_of_the_mean_size": 6.7, "mean_absolute_difference_in_changes_between_members_as_percent_of_their_mean_size": 4.2}, "LDA against r²SCAN+rVV10": {"on_each_member's_sign": {"agree": 6, "disagree": 0}, "on_each_pair's_order": {"agree": 14, "disagree": 0, "too_close_to_tell": 1}, "mean_difference": -0.333, "mean_absolute_difference_as_percent_of_the_mean_size": 0.4, "mean_absolute_difference_in_changes_between_members_as_percent_of_their_mean_size": 3.5}, "HSE06 against r²SCAN+rVV10": {"on_each_member's_sign": {"agree": 6, "disagree": 0}, "on_each_pair's_order": {"agree": 14, "disagree": 0, "too_close_to_tell": 1}, "mean_difference": -9.23, "mean_absolute_difference_as_percent_of_the_mean_size": 8.6, "mean_absolute_difference_in_changes_between_members_as_percent_of_their_mean_size": 3.6}}}, {"quantity": "the polarisation that reverses by the layered hexagonal structure, in μC/cm²", "methods_and_checks": ["DFT, from structures that the learned potential PET-MAD proposed. Each semilocal functional has its own relaxations, and any other method is a single point on those of r²SCAN+rVV10. The nearest checks against measurements follow, for r²SCAN+rVV10. The polarisation, against the remanent one of AlScN, AlBN, AlYN, AlGdN, GaScN and ZnMgO films: 7% off on 15 values (mark 10%); the changes are 37% off; 6 of 6 go the right way. This met our marks."], "members": [{"member": "n = 0 (Ga48N48)", "r²SCAN+rVV10": 134.2, "r²SCAN": 133.5, "PBEsol": 133.7, "LDA": 136.6}, {"member": "n = 2 (Ga44Zn2Ti2N48)", "r²SCAN+rVV10": 133.3, "r²SCAN": 132.6, "PBEsol": 133.0, "LDA": 135.7}, {"member": "n = 4 (Ga40Zn4Ti4N48)", "r²SCAN+rVV10": 131.8, "r²SCAN": 131.2, "PBEsol": 131.6, "LDA": 134.2}, {"member": "n = 6 (Ga36Zn6Ti6N48)", "r²SCAN+rVV10": 130.9, "r²SCAN": 130.3, "PBEsol": 130.7, "LDA": 133.3}, {"member": "n = 8 (Ga32Zn8Ti8N48)", "r²SCAN+rVV10": 130.1, "r²SCAN": 129.6, "PBEsol": 130.0, "LDA": 132.6}, {"member": "n = 12 (Ga24Zn12Ti12N48)", "r²SCAN+rVV10": 127.4, "r²SCAN": 126.9, "PBEsol": 127.5, "LDA": 130.0}], "agreement": {"margin": 0.3, "all methods": {"on_each_member's_sign": {"agree": 6, "disagree": 0}, "on_each_pair's_order": {"agree": 15, "disagree": 0}}, "r²SCAN against r²SCAN+rVV10": {"on_each_member's_sign": {"agree": 6, "disagree": 0}, "on_each_pair's_order": {"agree": 15, "disagree": 0}, "mean_difference": -0.6, "mean_absolute_difference_as_percent_of_the_mean_size": 0.5, "mean_absolute_difference_in_changes_between_members_as_percent_of_their_mean_size": 3.6}, "PBEsol against r²SCAN+rVV10": {"on_each_member's_sign": {"agree": 6, "disagree": 0}, "on_each_pair's_order": {"agree": 15, "disagree": 0}, "mean_difference": -0.2, "mean_absolute_difference_as_percent_of_the_mean_size": 0.2, "mean_absolute_difference_in_changes_between_members_as_percent_of_their_mean_size": 8.1}, "LDA against r²SCAN+rVV10": {"on_each_member's_sign": {"agree": 6, "disagree": 0}, "on_each_pair's_order": {"agree": 15, "disagree": 0}, "mean_difference": 2.45, "mean_absolute_difference_as_percent_of_the_mean_size": 1.9, "mean_absolute_difference_in_changes_between_members_as_percent_of_their_mean_size": 2.9}}}]}